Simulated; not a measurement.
{"formula": "BSeF", "space_group": "C2/m", "property": "effective masses", "method": {"name": "r²SCAN+rVV10 without spin–orbit coupling or phonons, as the bare bands' conductivity masses, averaged over each edge's carriers at 300 K", "program": "The DFT code and BoltzTraP2 26.3.1", "known_error": "In our tests against HSE06 with spin–orbit coupling, r²SCAN's mean masses were 8% off for the electrons of 12 semiconductors and 13% off for the holes of nine, which were mostly too light."}, "notes": ["A carrier's mass is the harmonic mean over directions.", "The distance to the next band is the least at one k-point, among the states within 0.1 eV of the edge.", "Coordinates of k are in the reciprocal axes of the conventional cell.", "The remaining notes are on the crystal's structure and ground state.", "The gap in r²SCAN+rVV10 is typically 20 to 30% too narrow, by our tests."], "values": {"electron_mass_mₑ": 0.41, "electron_masses_by_direction_mₑ": {"along b": 0.15, "at 3° from c": 1.9, "at 3° from the normal to the bc plane": 5.8}, "electron_density_of_states_mass_mₑ": 1.2, "effective_density_of_conduction_states_at_300_K_per_cm3": 3.2e+19, "conduction_bottom_at": "zone-boundary point k = (1, 0, −0.5)", "distance_to_the_next_conduction_band_eV": 2.64, "hole_mass_mₑ": 0.46, "hole_masses_by_direction_mₑ": {"along b": 0.16, "along c": 4.5, "along a": 8.0}, "hole_density_of_states_mass_mₑ": 1.6, "effective_density_of_valence_states_at_300_K_per_cm3": 5.2e+19, "valence_top_at": "Γ", "distance_to_the_next_valence_band_eV": 0.34}, "structure": {"cell": {"a": 11.81, "b": 3.273, "c": 5.052, "beta": 90.97}, "sites": [["B", "4i", 0.1597, 0, 0.4457], ["Se", "4i", 0.3286, 0, 0.2943], ["F", "4i", 0.074, 0, 0.2697]], "relaxed_in": "r²SCAN+rVV10", "starting_structure": "a calculated one from the Alexandria database"}, "ground_state": {"method": "r²SCAN+rVV10", "program": "dft", "energy_above_hull_meV_per_atom": 88, "magnetic_order": "none"}, "notes_on_the_results": {"notes": ["The remaining notes are on the crystal's structure and ground state.", "The crystal's relaxation began in space group P-1 with 6 atoms in the primitive cell, and ended within 0.03 Å of the higher symmetry of space group C2/m."]}, "run_times": {"this_property": ["r²SCAN+rVV10 single point with band energies, 5 runs (6 atoms, 90 k-points): from 4 s (bands at 266 k-points) to 8 s (bands at 320 k-points) on 16 vCPUs, summing to 27 s.", "BoltzTraP2, band interpolation and Boltzmann transport (6 atoms, 3 bands, 790 irreducible k-points): 20 s on 4 vCPUs (AMD EPYC).", "Together these used 8.5 vCPU-minutes."]}}